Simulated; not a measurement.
{"material": "HfO2 with La on 6.25% of the cation sites and compensating vacancies on 1.56% of the O sites, as a (001) film at -2% biaxial strain", "wanted": "its permittivity, stiffness and piezoelectric constants", "series": ["Fluorite oxides with 2 La on cation sites and 1 anion vacancy, in a cell of 32 formula units, as a (001) film at -2% strain: the host changes", "HfO2 with 2 X on cation sites and 1 anion vacancy, in a cell of 32 formula units, as a (001) film at -2% strain: the element X changes", "HfO2 with 2 La on cation sites and 1 anion vacancy, in a cell of 32 formula units, as a (001) film: the strain changes", "HfO2 with 2n La on cation sites and n anion vacancies, in a cell of 32 formula units, as a (001) film at -2% strain: the number n changes"], "method": "Plane-wave PAW DFT in our DFT code, at 0 K, in a neutral periodic cell of 32 formula units, Hf30La2O63, with a smooth cutoff centred at 570 eV (510 in HSE06). Structures were searched with the learned potential PET-MAD, and relaxed on the forces of r²SCAN+rVV10. The cations are in one fixed quasi-random arrangement. Vacancies and guest anions are on the lowest sites that a search of each stress-free phase found. The search for the tetragonal phase leans against forms in which Hf and Zr lose their eighth bond, so such a form can lie lower. The film is a bulk cell with no surfaces, whose plane is held at this strain from the same composition's stress-free polar phase (positive is tensile). It can stretch and shear out of that plane. The other phases are clamped to that plane, each in the lowest of the orientations that fit it best. One that wasn't found may last in an orientation that fits less well. Values in r²SCAN, PBEsol and LDA are each relaxed again in that functional, on its own lattice. Gaps are between the last filled and the first empty level on four k-points that include Γ, after a search for lower electronic states, and HSE06's are on the r²SCAN+rVV10 structures. Optical permittivities and Born charges are by perturbation theory, on k-points that our DFT code refines. The ions' harmonic response, the stiffness and the Berry phases are by finite differences on the k-point (¼, ¼, ¼).", "definitions": "Permittivities are relative and at fixed strain, stiffnesses are at fixed field, and piezoelectric constants are the proper ones. All are those of one domain, with no part from moving walls, hopping defects or a change of phase. Axes 1, 2 and 3 are x, y and z, which lie along or near each cell's a, b and c. In the polar phase a is the long axis, and c points along the polarisation as counted from the fluorite structure. The tetragonal phase has a cell like the fluorite's, and its fourfold axis is that of its largest shift, which is usually a. d33f is along the normal of the film, with the plane across it clamped. A mean is a third of the trace. Stiffnesses are the slopes of the stress in the strained state, and C13 is that of σ3. The effective polar frequency is that at which one vibration with all the Born charges' strength would give the ions' part of the permittivity. The shifts are means along axis 3, for a field or a strain along it, and linearity is tested only there. Coordinations are Hoppe's effective ones.", "known_errors": ["Mean errors of r²SCAN+rVV10 against measurements at room temperature, with marks that were set beforehand: monoclinic and polar fluorites' static permittivity, 17% on 4 values (mark 25%); bulk yttria-stabilised zirconia's static permittivity, 21% on 4 values (mark 20%) and 44% on 1 change with doping, which misses; doped tetragonal and cubic films' static permittivity, 41% on 6 values (mark 25%), which misses; yttria-stabilised zirconia's optical permittivity, 9% on 1 value (mark 10%).", "For HfO2 and its alloys alone, the sizes were off by these amounts: static permittivity −31 to +145% (8 values).", "For ZrO2 and its alloys alone, the sizes were off by these amounts: static permittivity −11 to +27% (6 values); optical permittivity +9% (1 value).", "Laboratories differ by up to about half on these permittivities. Stiffnesses, piezoelectric constants, strained films and uncompensated vacancies weren't checked against measurements.", "Against denser k-meshes, in one or two doped cells, the semilocal permittivities, stiffnesses and e33 moved by 0.2% at most, and the shears' e by under 2%, but the one k-point splits tetragonal HfO2's two equal principal values by up to 6%.", "In 16 polar cells VASP, along our DFT code's patterns of shifts, differed on average by 2.9% in the ions' part of ε33, 3.7% in e33 and 0.6% in C33.", "In 3 doped hafnias, the standard deviation between two or three quasi-random arrangements was 0 to 2% in the monoclinic phase's mean static permittivity, 1 to 5% in the polar one's, 18 to 39% in the tetragonal one's and 7 to 43% in e33.", "In 5 doped zirconias, the standard deviation between two or three quasi-random arrangements was 0 to 1% in the monoclinic phase's mean static permittivity, 1 to 10% in the polar one's, 2 to 7% in the tetragonal one's and 3 to 32% in e33."], "doubts": ["Some of these results are doubtful; see the notes after them."], "phases": {"polar orthorhombic (Pca2₁)": {"mean_static_permittivity": {"r²SCAN+rVV10": 20.9, "r²SCAN": 21.3, "PBEsol": 22.0, "LDA": 21.1}, "static_permittivity_normal_to_the_film": {"r²SCAN+rVV10": 23.2, "r²SCAN": 23.4, "PBEsol": 23.7, "LDA": 22.7}, "static_permittivity_11_22_33": {"r²SCAN+rVV10": [18.4, 21.2, 23.2], "r²SCAN": [18.9, 21.7, 23.4], "PBEsol": [19.5, 22.8, 23.7], "LDA": [18.6, 22.0, 22.7]}, "mean_optical_permittivity": {"r²SCAN+rVV10": 4.73, "r²SCAN": 4.71, "PBEsol": 5.14, "LDA": 5.16}, "e33_C_per_m2": {"r²SCAN+rVV10": -0.87, "r²SCAN": -0.73, "PBEsol": -0.87, "LDA": -1.08}, "e31_C_per_m2": {"r²SCAN+rVV10": -1.01, "r²SCAN": -1.1, "PBEsol": -0.9, "LDA": -0.76}, "e32_C_per_m2": {"r²SCAN+rVV10": -1.63, "r²SCAN": -1.54, "PBEsol": -1.49, "LDA": -1.49}, "e15_C_per_m2": {"r²SCAN+rVV10": -0.05, "r²SCAN": -0.1, "PBEsol": -0.04, "LDA": 0.01}, "e24_C_per_m2": {"r²SCAN+rVV10": 0.74, "r²SCAN": 0.73, "PBEsol": 0.77, "LDA": 0.8}, "d33f_pm_per_V": {"r²SCAN+rVV10": -2.21, "r²SCAN": -1.86, "PBEsol": -2.31, "LDA": -2.73}, "C11_C22_C33_GPa": {"r²SCAN+rVV10": [431, 376, 410], "r²SCAN": [420, 380, 411], "PBEsol": [412, 364, 395], "LDA": [439, 379, 411]}, "C23_C13_C12_GPa": {"r²SCAN+rVV10": [148, 142, 182], "r²SCAN": [146, 135, 177], "PBEsol": [142, 138, 178], "LDA": [151, 153, 193]}, "C44_C55_C66_GPa": {"r²SCAN+rVV10": [95, 95, 137], "r²SCAN": [94, 91, 133], "PBEsol": [88, 89, 128], "LDA": [93, 96, 137]}, "gap_eV": {"r²SCAN+rVV10": 4.05, "r²SCAN": 4.09, "PBEsol": 3.54, "LDA": 3.52, "HSE06": 5.13}, "lattice_constants_A": {"r²SCAN+rVV10": [5.158, 4.943, 5.16], "r²SCAN": [5.175, 4.956, 5.174], "PBEsol": [5.154, 4.943, 5.159], "LDA": [5.107, 4.903, 5.117]}, "what_explains_them_in_r²SCAN+rVV10": {"angles_deg": [89.7, 89.9, 90.0], "volume_per_cation_site_A3": 32.89, "density_g_per_cm3": 10.477, "by_element": {"La": {"coordination": 6.4, "bond_A": 2.375, "bader_charge_e": 2.13, "mean_born_charge_e": 4.33, "shift_against_O_pm_per_MV_per_cm": 0.97, "shift_against_O_pm_per_percent_of_strain": -1.43}, "Hf": {"coordination": 6.7, "bond_A": 2.115, "bader_charge_e": 2.72, "mean_born_charge_e": 5.18, "shift_against_O_pm_per_MV_per_cm": 0.75, "shift_against_O_pm_per_percent_of_strain": -0.74}, "O": {"coordination": 3.3, "bond_A": 2.118, "bader_charge_e": -1.36, "mean_born_charge_e": -2.61}}, "mean_stress_in_the_plane_GPa": -9.3, "anions'_mean_polar_shift_A": 0.292, "vacancies'_and_guest_anions'_sites": [{"what": "anion vacancy", "bonded_sites": ["Hf", "Hf", "La"], "nearest_dopant_A": 2.0}], "effective_polar_frequency_per_cm": 311, "ions'_part_of_the_permittivity_33": {"linear": 18.5, "between fields of ±1 MV/cm": 18.6}, "with_the_ions_clamped": {"e33_C_per_m2": 0.62, "C33_GPa": 454}, "ions'_part_of_e33_C_per_m2": {"linear": -1.48, "between strains of ±0.5%": -1.48}}}, "tetragonal (P4₂/nmc)": {"orientation": "It has its fourfold axis along the film's normal.", "mean_static_permittivity": {"r²SCAN+rVV10": 30.3, "r²SCAN": 29.0, "PBEsol": 31.4, "LDA": 30.7}, "static_permittivity_normal_to_the_film": {"r²SCAN+rVV10": 22.6, "r²SCAN": 21.7, "PBEsol": 23.9, "LDA": 23.6}, "static_permittivity's_principal_values": {"r²SCAN+rVV10": [22.5, 30.1, 38.2], "r²SCAN": [21.7, 28.6, 36.8], "PBEsol": [23.9, 30.1, 40.2], "LDA": [23.5, 27.5, 40.9]}, "mean_optical_permittivity": {"r²SCAN+rVV10": 4.71, "r²SCAN": 4.68, "PBEsol": 5.11, "LDA": 5.14}, "gap_eV": {"r²SCAN+rVV10": 4.71, "r²SCAN": 4.71, "PBEsol": 4.18, "LDA": 4.12, "HSE06": 5.89}, "lattice_constants_A": {"r²SCAN+rVV10": [5.158, 4.943, 5.231], "r²SCAN": [5.175, 4.956, 5.253], "PBEsol": [5.154, 4.943, 5.223], "LDA": [5.107, 4.903, 5.169]}, "share_of_Hf_and_Zr_with_eight_bonds_of_those_that_vacancies_allow": {"r²SCAN+rVV10": 0.38, "r²SCAN": 0.23, "PBEsol": 0.38, "LDA": 0.46}, "what_explains_them_in_r²SCAN+rVV10": {"angles_deg": [91.6, 90.6, 90.0], "volume_per_cation_site_A3": 33.32, "density_g_per_cm3": 10.34, "by_element": {"La": {"coordination": 7.8, "bond_A": 2.426, "bader_charge_e": 2.15, "mean_born_charge_e": 4.22, "shift_against_O_pm_per_MV_per_cm": 0.88}, "Hf": {"coordination": 6.6, "bond_A": 2.124, "bader_charge_e": 2.73, "mean_born_charge_e": 5.2, "shift_against_O_pm_per_MV_per_cm": 0.69}, "O": {"coordination": 3.3, "bond_A": 2.132, "bader_charge_e": -1.37, "mean_born_charge_e": -2.61}}, "mean_stress_in_the_plane_GPa": -5.7, "anions'_mean_tetragonal_shift_along_a_b_c_A": [0.04, 0.05, 0.25], "vacancies'_and_guest_anions'_sites": [{"what": "anion vacancy", "bonded_sites": ["Hf", "Hf", "Hf", "Hf"], "nearest_dopant_A": 4.0}], "effective_polar_frequency_per_cm": 245, "ions'_part_of_the_permittivity_33": {"linear": 18.0, "between fields of ±1 MV/cm": 18.0}}}, "monoclinic (P2₁/c)": {"orientation": "It has its long axis (when stress-free) along the film's normal and its twofold axis in the film's plane.", "mean_static_permittivity": {"r²SCAN+rVV10": 17.3, "r²SCAN": 17.8, "PBEsol": 18.2, "LDA": 17.4}, "static_permittivity_normal_to_the_film": {"r²SCAN+rVV10": 15.5, "r²SCAN": 15.7, "PBEsol": 15.9, "LDA": 15.2}, "static_permittivity's_principal_values": {"r²SCAN+rVV10": [15.0, 18.1, 18.8], "r²SCAN": [15.3, 18.6, 19.4], "PBEsol": [15.6, 19.0, 19.9], "LDA": [14.9, 18.2, 19.1]}, "mean_optical_permittivity": {"r²SCAN+rVV10": 4.62, "r²SCAN": 4.58, "PBEsol": 5.0, "LDA": 5.03}, "gap_eV": {"r²SCAN+rVV10": 4.14, "r²SCAN": 4.17, "PBEsol": 3.62, "LDA": 3.58, "HSE06": 5.2}, "lattice_constants_A": {"r²SCAN+rVV10": [5.158, 4.943, 5.341], "r²SCAN": [5.175, 4.956, 5.379], "PBEsol": [5.154, 4.943, 5.359], "LDA": [5.107, 4.903, 5.3]}, "what_explains_them_in_r²SCAN+rVV10": {"angles_deg": [97.4, 90.1, 90.0], "volume_per_cation_site_A3": 33.75, "density_g_per_cm3": 10.209, "by_element": {"La": {"coordination": 5.9, "bond_A": 2.341, "bader_charge_e": 2.12, "mean_born_charge_e": 4.32, "shift_against_O_pm_per_MV_per_cm": 0.66}, "Hf": {"coordination": 6.6, "bond_A": 2.109, "bader_charge_e": 2.71, "mean_born_charge_e": 5.13, "shift_against_O_pm_per_MV_per_cm": 0.43}, "O": {"coordination": 3.3, "bond_A": 2.113, "bader_charge_e": -1.36, "mean_born_charge_e": -2.58}}, "mean_stress_in_the_plane_GPa": -9.3, "vacancies'_and_guest_anions'_sites": [{"what": "anion vacancy", "bonded_sites": ["Hf", "Hf", "La"], "nearest_dopant_A": 2.0}], "effective_polar_frequency_per_cm": 348, "ions'_part_of_the_permittivity_33": {"linear": 11.0, "between fields of ±1 MV/cm": 11.0}}}}, "changes": {"from": "HfO2 with La on 6.25% of the cation sites and compensating vacancies on 1.56% of the O sites, as a (001) film at 0% biaxial strain", "the polar phase's static permittivity normal to the film": {"r²SCAN+rVV10": 0.2, "r²SCAN": -0.4, "PBEsol": -0.3, "LDA": 0.1, "methods_agree_on_the_sign": "too close to tell"}, "the polar phase's e33, in C/m²": {"r²SCAN+rVV10": 0.58, "r²SCAN": 0.62, "PBEsol": 0.52, "LDA": 0.45, "methods_agree_on_the_sign": "yes"}, "the polar phase's d33 with its plane clamped, in pm/V": {"r²SCAN+rVV10": 1.71, "r²SCAN": 1.77, "PBEsol": 1.6, "LDA": 1.42, "methods_agree_on_the_sign": "yes"}, "the tetragonal phase's static permittivity normal to the film, with its fourfold axis along the film's normal": {"r²SCAN+rVV10": -1.4, "PBEsol": -1.8, "LDA": -0.4, "methods_agree_on_the_sign": "yes", "note": "In at least one method the other case's tetragonal cell is far from its pure phase."}, "the monoclinic phase's static permittivity normal to the film, with its long axis (when stress-free) along the film's normal and its twofold axis in the film's plane": {"r²SCAN+rVV10": -0.1, "r²SCAN": -0.3, "PBEsol": -0.3, "LDA": -0.1, "methods_agree_on_the_sign": "too close to tell"}}, "r²SCAN+rVV10_structure_of_the_polar_phase": {"cell_A": [[10.316, 0.0, 0.0], [0.0, 9.885, 0.0], [0.01, 0.048, 10.321]], "fractional_positions": {"La": "0.9906 0.0025 0.9901; 0.7513 0.5147 0.7511", "Hf": "0.9833 0.9893 0.5016; 0.0220 0.7519 0.7451; 0.0198 0.7583 0.2480; 0.9867 0.4865 0.9991; 0.9840 0.4865 0.4976; 0.0136 0.2609 0.7471; 0.0196 0.2628 0.2559; 0.7626 0.9803 0.7415; 0.7683 0.9933 0.2553; 0.7377 0.7666 0.0172; 0.7343 0.7608 0.4911; 0.7683 0.4884 0.2524; 0.7331 0.2594 0.0053; 0.7342 0.2561 0.5008; 0.4842 0.9912 0.9974; 0.4813 0.9927 0.4964; 0.4966 0.7646 0.7403; 0.5148 0.7597 0.2471; 0.4867 0.4872 0.0057; 0.4861 0.4859 0.5038; 0.5182 0.2520 0.7530; 0.5180 0.2585 0.2523; 0.2600 0.9912 0.7494; 0.2663 0.9914 0.2484; 0.2360 0.7544 0.9991; 0.2318 0.7574 0.4956; 0.2705 0.4835 0.7505; 0.2702 0.4902 0.2537; 0.2350 0.2641 0.0062; 0.2345 0.2577 0.5008", "O": "0.8557 0.8297 0.8637; 0.8787 0.8402 0.6213; 0.8731 0.8518 0.3753; 0.8740 0.8450 0.1343; 0.9531 0.5787 0.8132; 0.8181 0.5861 0.5360; 0.9404 0.5819 0.3040; 0.8081 0.5803 0.0404; 0.8784 0.3319 0.8830; 0.8805 0.3508 0.6225; 0.8693 0.3513 0.3765; 0.8820 0.3573 0.1300; 0.9314 0.0771 0.7752; 0.8066 0.0751 0.5550; 0.9367 0.0889 0.3203; 0.8059 0.0950 0.0853; 0.6165 0.8599 0.8716; 0.6235 0.8903 0.6224; 0.6165 0.8940 0.3745; 0.6288 0.9035 0.1266; 0.5819 0.6480 0.5893; 0.6879 0.6659 0.3080; 0.5693 0.6597 0.0693; 0.6135 0.3805 0.8838; 0.6253 0.3823 0.6223; 0.6224 0.3984 0.3766; 0.6315 0.3965 0.1299; 0.6797 0.1406 0.8312; 0.5664 0.1532 0.5741; 0.6814 0.1611 0.3235; 0.5592 0.1626 0.0717; 0.3654 0.8539 0.8720; 0.3749 0.8549 0.6183; 0.3675 0.8527 0.3711; 0.3860 0.8529 0.1201; 0.4625 0.5848 0.8216; 0.3256 0.5922 0.5747; 0.4381 0.5900 0.3252; 0.3208 0.5877 0.0717; 0.3706 0.3521 0.8762; 0.3823 0.3491 0.6271; 0.3729 0.3530 0.3787; 0.3811 0.3520 0.1294; 0.4312 0.0824 0.8160; 0.3144 0.0884 0.5708; 0.4344 0.0883 0.3197; 0.3160 0.0852 0.0655; 0.1258 0.8793 0.8626; 0.1302 0.8947 0.6199; 0.1188 0.8967 0.3745; 0.1426 0.8841 0.1300; 0.1993 0.6547 0.8154; 0.0698 0.6562 0.5657; 0.1866 0.6596 0.3195; 0.0631 0.6630 0.0613; 0.1247 0.3932 0.8776; 0.1340 0.3948 0.6287; 0.1237 0.3979 0.3782; 0.1340 0.4082 0.1291; 0.1729 0.1511 0.8330; 0.0650 0.1639 0.5627; 0.1887 0.1620 0.3227; 0.0771 0.1772 0.0883"}}, "notes_on_the_results": {"doubts": ["In every method the tetragonal cell has distorted with the cell's own period, and only 23 to 46% of the Hf and Zr that could have eight bonds keep them. That can halve its permittivity."]}, "run_times": ["one phase's search with PET-MAD, and its r²SCAN+rVV10 relaxations in our DFT code, 3 runs (95 atoms): 858 to 1,391 s each on 4 vCPUs (AMD EPYC).", "one phase's search with PET-MAD, and its r²SCAN+rVV10 relaxations in our DFT code, 3 runs (95 atoms): 836 to 1,743 s each on 8 vCPUs (AMD EPYC).", "one phase's r²SCAN+rVV10 relaxations in our DFT code as a clamped film, with starts and steps from PET-MAD, 3 runs (95 atoms): 201 to 783 s each on 8 vCPUs (AMD EPYC, Intel Xeon).", "r²SCAN+rVV10 relaxations and responses to fields and strains, for 3 phases, in our DFT code (95 atoms): 5,388 s on 16 vCPUs (Intel Xeon).", "the phases relaxed again in r²SCAN, in our DFT code, with steps from PET-MAD (95 atoms): 311 s on 8 vCPUs (AMD EPYC).", "r²SCAN relaxations and responses to fields and strains, for 3 phases, in our DFT code (95 atoms): 5,370 s on 16 vCPUs (Intel Xeon).", "the phases relaxed again in PBEsol, in our DFT code, with steps from PET-MAD (95 atoms): 601 s on 8 vCPUs (Intel Xeon).", "PBEsol relaxations and responses to fields and strains, for 3 phases, in our DFT code (95 atoms): 1,737 s on 16 vCPUs (Intel Xeon).", "the phases relaxed again in LDA, in our DFT code, with steps from PET-MAD (95 atoms): 478 s on 8 vCPUs (Intel Xeon).", "LDA relaxations and responses to fields and strains, for 3 phases, in our DFT code (95 atoms): 1,230 s on 16 vCPUs (AMD EPYC).", "HSE06 single points in our DFT code, with a search for lower electronic states (95 atoms): 32 s on one H100."]}